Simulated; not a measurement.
{"formula": "LiAlGe", "space_group": "F-43m", "property": "lattice thermal conductivity", "of": {"temperature_K": 600}, "method": {"name": "the phonons' Boltzmann equation with three-phonon, four-phonon and isotope scattering, and wave-like tunnelling between branches, on forces from r²SCAN", "program": "The DFT code, phono3py 4.13 and FourPhonon 1.3, with our own scripts for the force constants", "known_error": "In our test of r²SCAN near 300 K on 44 crystals that are bonded in three dimensions, it lay typically 13% above single crystals' measured values and 50% above polycrystals', and one in ten was off by a factor of 2."}, "notes": ["The conductivity is a mean over directions, for the perfect lattice as it is at 0 K, whether or not that survives to this temperature.", "The force constants were fitted to the forces in 78 randomly displaced supercells, with Born charges found by perturbation theory with r²SCAN.", "The strongest bonds set the cubic forces' share, which says little of a loosely held atom.", "The carriers' medians are weighted by the heat that each mode carries, and that of the free path needn't be the product of the other two. These medians follow whichever modes still carry the heat, so more scattering can raise them.", "Branches are counted from the lowest at each wavevector.", "The phonons' mesh has 4,913 wavevectors, and a listed mode's share of the heat is that of all its equivalent wavevectors together. The modes nearest Γ also stand for the longer waves that the mesh misses, so their shares, and those of the lowest frequencies, depend on the mesh.", "Tunnelling between branches is in the conductivity, and is left out of the shares of the heat and of the medians.", "Wavevectors q are in the reciprocal axes of the conventional cell."], "caution": "The crystal's structure or ground state is in some doubt; see the notes after the results.", "structure": {"cell": {"a": 5.968}, "sites": [["Li", "4a", 0, 0, 0], ["Al", "4b", 0.5, 0.5, 0.5], ["Ge", "4c", 0.25, 0.25, 0.25]], "relaxed_in": "r²SCAN", "starting_structure": "a measured one from the Crystallography Open Database"}, "values": {"conductivity_W_per_m_K": 8.4, "isotopically_pure_conductivity_W_per_m_K": 8.6, "conductivity_in_100_nm_grains_W_per_m_K": 5.2, "frequency_below_which_heat_is_carried_in_100_nm_grains_cm-1": {"50%": 102, "90%": 252}, "percent_of_heat_by_the_lowest_three_branches_in_100_nm_grains": 89, "lattice_thermal_diffusivity_mm2_per_s": 3.7, "isochoric_heat_capacity_MJ_per_m3_K": 2.26, "heat_carriers": {"median_free_path_nm": 51, "median_speed_km_per_s": 3.6, "median_lifetime_ps": 12, "percent_of_heat_capacity_that_carries_half_the_heat": 0.79}, "frequency_below_which_heat_is_carried_cm-1": {"50%": 68, "90%": 152}, "percent_of_heat_by_frequency_cm-1": {"0 to 50": 35, "50 to 100": 31, "100 to 150": 23, "150 to 200": 4, "200 to 250": 0, "250 to 300": 5, "over 300": 2}, "percent_of_heat_by_branch": {"1": 27, "2": 35, "3": 31, "4": 2, "5": 2, "6": 2, "7 to 9": 1}, "modes_that_carry_the_most_heat": [{"branch": 3, "at": "q = (1/17, 1/17, 1/17)", "equivalent_wavevectors": 8, "frequency_cm-1": 37, "speed_km_per_s": 6.5, "lifetime_ps": 73, "percent_of_heat": 8.7}, {"branch": 2, "at": "q = (3/17, 1/17, 1/17)", "equivalent_wavevectors": 24, "frequency_cm-1": 44, "speed_km_per_s": 3.9, "lifetime_ps": 44, "percent_of_heat": 3.9}, {"branch": 2, "at": "q = (2/17, 2/17, 0)", "equivalent_wavevectors": 12, "frequency_cm-1": 39, "speed_km_per_s": 4.1, "lifetime_ps": 71, "percent_of_heat": 3.9}, {"branch": 1, "at": "q = (3/17, 1/17, 1/17)", "equivalent_wavevectors": 24, "frequency_cm-1": 44, "speed_km_per_s": 3.6, "lifetime_ps": 47, "percent_of_heat": 3.7}, {"branch": 3, "at": "q = (2/17, 0, 0)", "equivalent_wavevectors": 6, "frequency_cm-1": 41, "speed_km_per_s": 6.1, "lifetime_ps": 46, "percent_of_heat": 3.4}, {"branch": 3, "at": "q = (3/17, 1/17, 1/17)", "equivalent_wavevectors": 24, "frequency_cm-1": 68, "speed_km_per_s": 5.9, "lifetime_ps": 15, "percent_of_heat": 3.1}, {"branch": 2, "at": "q = (1/17, 1/17, 1/17)", "equivalent_wavevectors": 8, "frequency_cm-1": 23, "speed_km_per_s": 3.9, "lifetime_ps": 65, "percent_of_heat": 2.7}, {"branch": 1, "at": "q = (1/17, 1/17, 1/17)", "equivalent_wavevectors": 8, "frequency_cm-1": 23, "speed_km_per_s": 3.9, "lifetime_ps": 65, "percent_of_heat": 2.7}], "heat_capacity_weighted_anharmonic_linewidth_percent_of_frequency": 2.1, "cubic_forces_at_classical_thermal_displacements_percent_of_harmonic": 27, "four_phonon_percent_of_heat_carrying_phonons_scattering": 9, "tunnelling_percent_of_conductivity": 2}, "ground_state": {"method": "r²SCAN", "program": "dft", "energy_above_hull_meV_per_atom": 0, "magnetic_order": "none"}, "notes_on_the_results": {"notes": ["The conductivity would be 11% higher without four-phonon scattering, and 1% lower in the relaxation-time approximation.", "Our own correction for the longest sound waves, which phono3py's mesh samples poorly, gives 11% of the conductivity.", "The grains' walls are taken to scatter every phonon. The conductivity in grains includes 0.18 W/(m K) of tunnelling, which was calculated again with the walls' scattering added to the modes' widths.", "By the fitted force constants, the lowest optical mode at Γ is 298 cm⁻¹, with 56% of its kinetic energy on Al, 32% on Ge and 12% on Li; and the lowest mode of the waves that double the cell, at L, is 94 cm⁻¹, moving the atoms mostly across the wavevector, with 76% of its kinetic energy on Ge and 19% on Al. A mode can be low because its atoms are heavy, so these shares needn't show which atom is held most loosely.", "A separate calculation of its harmonic spectrum, by frozen waves, found no imaginary mode at its own wavevectors.", "The remaining notes are on the crystal's structure and ground state.", "Learned potentials relaxed some other structures of this formula and put them higher, and DFT didn't calculate them, so one may still be lower.", "In r²SCAN, a gap as narrow as this crystal's is often half the real one, or less."]}, "run_times": {"this_property": ["Drawing of randomly displaced supercells: 1 s on 4 vCPUs (Intel Xeon).", "r²SCAN single point, 78 runs: from 5 s (27 atoms, 36 k-points) to 25 s (30 atoms, 80 k-points) on 16 vCPUs (AMD EPYC), summing to 12 min.", "r²SCAN single point, 4 runs (18 atoms, 48 k-points): 12 to 15 s each on 4 vCPUs (AMD EPYC), summing to 54 s.", "r²SCAN DFPT permittivity and Born charges with their ground state (3 atoms, 7×7×7 k-mesh, 10×10×10 k-mesh for the density and further k-points of its own for the field's response): 22 s on 4 vCPUs (AMD EPYC).", "phono3py and FourPhonon, phonon Boltzmann transport with three-phonon scattering and randomly sampled four-phonon processes, after a fit of force constants to given forces (3 atoms, 4,913 three-phonon q-points): 1.9 min on 16 vCPUs (AMD EPYC).", "Together these used 3.9 vCPU-hours."]}}